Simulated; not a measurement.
{"formula": "Mn3Sn", "space_group": "P6_3/mmc", "property": "dilute substitutional solute", "of": {"solute": "Nb"}, "method": {"name": "r²SCAN supercell, relaxed in a fixed cell and corrected for its strain", "program": "dft", "known_error": "In pure non-magnetic metals, plain r²SCAN missed 22 measured heats of solution by 0.13 eV on average and up to 0.5, 32 changes of volume by 0.6 Å³ and up to 3.8, with transition metals' the worst, and 18 bindings with a vacancy by 0.07 eV and up to 0.2, and all three heats at saturation were 0.3 to 0.7 eV too high; no compound was checked; no magnet was checked in this functional."}, "notes": ["Those differ slightly, which adds to the error of any difference between the runs, and can by itself fail a check.", "One atom of Nb took the place of one of Mn or Sn in an antiferromagnetic supercell of 64 atoms that repeats every 10.9 Å, and the atoms were relaxed in the fixed cell. Each of six unlike sites was calculated.", "No site between the atoms was calculated. Each relaxation kept its starting symmetry, so a lower form with less would have been missed. Zero-point motion and the entropy of vibrations are left out.", "The values leave out spin–orbit coupling.", "The remaining notes are on the crystal's structure and ground state.", "A real form can lie above another if it is made at high pressure or temperature. DFT can also misrank two forms, as r²SCAN puts rutile above anatase, and hcp Co above bcc.", "r²SCAN can give a metal moments that are too large, or that the real one lacks, and can choose the wrong order.", "r²SCAN's large moments on Mn made several metals' volumes over 5% too large in our tests."], "caution": "The crystal's structure or ground state is in some doubt; see the notes after the results.", "values": {"replaces": "Mn", "heat_of_solution_from_its_element_eV": -0.1, "chemical_potential_of_the_replaced_atom_for_that_heat_from_its_element_eV": 0.0, "heat_of_solution_at_saturation_eV": 0.25, "change_of_volume_Å3_per_solute_atom": 2.5, "solute_moment_μB": 0.8}, "structure": {"cell": {"a": 5.744, "c": 4.621}, "sites": [["Mn", "6h", 0.8381, 0.6762, 0.25], ["Sn", "2c", "1/3", "2/3", 0.25]], "relaxed_in": "r²SCAN", "starting_structure": "a measured one from the Crystallography Open Database"}, "ground_state": {"method": "r²SCAN", "program": "dft", "energy_above_hull_meV_per_atom": 17, "magnetic_order": "antiferromagnetic"}, "notes_on_the_results": {"notes": ["Its heat of solution on Mn is −0.10 eV, counted from bcc Nb (space group Im-3m), so dissolving it gives off heat. That is for the growth of the host that favours the solute most, with a chemical potential, counted from the element at 0 K, of 0.00 eV for Mn, in equilibrium with solid Mn₃Sn₂ from the Materials Project. It would be −0.03 eV on Mn, 0.08 eV on Mn, 0.10 eV on Mn, 0.43 eV on Sn and 0.80 eV on Sn, in the growth that favours each. At saturation the heat on Mn is 0.25 eV, with chemical potentials, counted from the elements at 0 K, of −0.35 eV for Nb and 0.00 eV for Mn, in equilibrium with solid Mn₂NbSn from our own calculations. The higher that is, the less dissolves.", "Relaxing moves the nearest atoms: 8 Mn by between 0.03 Å inwards and 0.10 Å outwards; 4 Sn by 0.04 Å outwards on average. By the cell's stress and the host's bulk modulus, each atom of Nb would swell the crystal by 2.5 Å³, or 15% of a mean atom's volume. The Nb has a moment of 0.76 μB. A real solute's may fluctuate or be screened, which this calculation can't show, and its size and heat depend on it.", "The remaining notes are on the crystal's structure and ground state.", "The crystal lies 17 meV per atom above another structure of this formula, one built by analogy with a form of Ni₃Sn, in space group Pm-3m.", "A non-collinear magnetic order, of which none was calculated, is likely to be lower.", "In its magnetic order, a distortion strains the crystal by up to 0.4% and shifts atoms by up to 0.04 Å, which is averaged out in the structure that is given."]}, "run_times": {"this_property": ["Choice of a supercell: 2 s on 16 vCPUs (Intel Xeon).", "r²SCAN single point, 14 runs (spin-polarised): from 62 s (64 atoms, 16 k-points) to 7.3 min (64 atoms, 189 k-points) on 16 vCPUs (AMD EPYC), summing to 40 min.", "r²SCAN single point, 2 runs (64 atoms, 189 k-points, spin-polarised): 6.2 to 13 min each on 32 vCPUs.", "r²SCAN relaxation in a fixed cell, 12 runs (64 atoms, 16 k-points, spin-polarised): from 95 s (4 steps) to 3.0 min (5 steps) on 16 vCPUs (AMD EPYC), summing to 25 min.", "r²SCAN single point, 5 runs (64 atoms, 16 k-points, spin-polarised): 5.0 to 7.3 min each on 16 vCPUs, summing to 28 min.", "Together these used 35 vCPU-hours.", "Its runs, timed or not, include those on the perfect crystal, but not any shared ones behind its elements' energies and its competing phases."]}}